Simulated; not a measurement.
{"formula": "HgZnS2", "space_group": "P-4m2", "property": "point defect", "of": {"defect": "Zn vacancy"}, "method": {"name": "HSE06 supercell at one k-point, with the atoms held where r²SCAN left them after a search in PBEsol, and corrected for its size", "program": "VASP 6.6.1, with our DFT code for the band gap and the permittivities, and pydefect 0.10.1 for the correction"}, "notes": ["Charges from +4 to −2 were calculated, in a supercell of 48 atoms whose images lie 10.6 Å apart. There, at one mean-value k-point, away from Γ, VASP relaxed 34 defect structures with PBEsol, and then, with r²SCAN, the best at each charge that the defect held. A relaxation stops, often at its first step in the second functional, once it is predicted to gain under 4 meV more in the first or 8 meV in the second, and that gain is counted. One that runs out of steps may have up to 50 meV left. The size correction (after Kumagai and Oba) uses a static permittivity of 11.9 to 17.4 by axis.", "At a charge of 0 or above, the vacancy's holes can bond the anions around it in many ways. So further starting structures brought those anions together, or moved one towards the empty site. The most promising new structures, if any, were also relaxed in r²SCAN, and count where it finds them clearly lower. A still lower one isn't ruled out.", "Only the nearest neighbours are listed, so longer bonds may be left out."], "caution": "The crystal's structure or ground state is in some doubt; see the notes after the results.", "structure": {"cell": {"a": 3.963, "c": 5.744}, "sites": [["Hg", "1a", 0, 0, 0], ["Zn", "1c", 0.5, 0.5, 0.5], ["S", "2g", 0, 0.5, 0.28]], "relaxed_in": "r²SCAN", "starting_structure": "a calculated one from the Open Quantum Materials Database"}, "values": {"host_band_gap_eV": 1.54, "stable_charges": [4, 2, -2], "further_charges_may_be_stable": true, "transition_levels": [{"charges": "+4/+2", "above_valence_band_eV": 0.31, "below_conduction_band_eV": 1.23}, {"charges": "+2/-2", "above_valence_band_eV": 0.69, "below_conduction_band_eV": 0.84}]}, "ground_state": {"method": "r²SCAN", "program": "our DFT code", "energy_above_hull_meV_per_atom": 34, "magnetic_order": "none"}, "notes_on_the_results": {"notes": ["VASP then ran HSE06 on eight of the defect's structures and on the perfect cell, with the atoms held. Those are the states that were stable in r²SCAN or might become so, and the hybrid hasn't tested any other charge. The valence-band top is the perfect cell's highest level, moved by r²SCAN's step from its k-point to the true top, and the gap of 1.5 eV is HSE06's by our DFT code. These values leave out spin–orbit coupling, which narrows the ground state's gap by 0.02 eV.", "As the Fermi level rises through the gap, the defect's charge goes from +4 to +2, then −2. (+4/+2) lies 0.31 eV above the valence-band top and 1.23 eV below the conduction-band bottom. It takes more than one electron at once (negative U), and there the charge +3 lies 0.31 eV higher. (+2/−2) lies 0.69 eV above the valence-band top and 0.84 eV below the conduction-band bottom. It takes more than one electron at once (negative U), and there the charge +1 lies 0.50 eV higher, 0 lies 0.01 eV higher and −1 lies 0.32 eV higher.", "Counting from the valence-band top, the study from r²SCAN's energies, in the same gap, has (+4/+2) at 0.22 eV; (+2/−2) at 0.58 eV.", "At a charge of −2, its 4 nearest S (at first 2.35 Å away) move about 0.05 Å inwards. At a charge of +2, one S atom nearby moves 2.3 Å, into the empty site, and then has 2 S at 2.07 Å. At a charge of +4, one S atom nearby moves 2.0 Å, into the empty site, and then has 2 S at 1.98 to 2.11 Å, while one other S atom moves 1.9 Å towards the site, and 4 atoms have between them formed 3 S–S bonds of 1.98 to 2.12 Å.", "The remaining notes are on the crystal's structure and ground state.", "Learned potentials relaxed some other structures of this formula and put them higher, and DFT didn't calculate them, so one may still be lower.", "Without spin–orbit coupling, a narrow gap in r²SCAN of a compound of Sb, Te, Hg or Tl can be too wide as well as too narrow."], "on_the_method": {"known_error": "This sort of defect wasn't checked systematically, but donors' levels deeper than 0.1 eV were 0.3 eV from measured ones on average, and anion vacancies' 0.5 eV."}}, "run_times": {"this_property": ["Our DFT code, r²SCAN single point (4 atoms, 96 k-points): 6 s on 4 vCPUs (AMD EPYC).", "Our DFT code, HSE06 single point with band energies (4 atoms, 245 k-points, bands at 2 k-points): 23 s on 16 vCPUs (AMD EPYC).", "Our DFT code, r²SCAN single point with band energies (4 atoms, 216 k-points, bands at 4 k-points): 6 s on 4 vCPUs (AMD EPYC).", "Our DFT code, r²SCAN DFPT Γ-point phonons, permittivity and Born charges with their ground state (4 atoms, 256 k-points, 864-point k-mesh for the density and further k-points of its own for the field's response): 69 s on 4 vCPUs (AMD EPYC).", "pydefect, finite-size charge corrections, 46 runs: 2 to 4 s each on 4 vCPUs, summing to 1.7 min.", "Its runs, timed or not, include those on the perfect crystal, and the semilocal search for the defect's structures."]}}